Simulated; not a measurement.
{"formula": "BaHfS3", "space_group": "Pnma", "property": "orbital make-up of the electronic states", "method": {"name": "r²SCAN, with Löwdin's projections of the states", "program": "our DFT code", "known_error": "In our tests on 61 crystals, our DFT code and VASP agreed within 0.05 eV on a centre and 1 point on a share nine times in ten, but another choice of orbitals often changes a share by 10 to 60% of itself, and typically moves a centre by 0.1 eV, or by 0.3 for an early metal's d and 0.7 for a metal's p."}, "notes": ["Our DFT code projects the states on free atoms' orbitals, made orthogonal by Löwdin's method, and our own script averages over energy, so counts and shares are approximate.", "A shell's centre is the mean energy of the middle 80% of its filled states, over all its element's atoms, and its marks are the means around their 10% and 90% points. Its count includes its share of the bonds, so a formally empty shell has one too.", "Energies are from the valence-band top, and states are counted down to −17 eV. A shell may have gaps between its marks, so its centre is a mean and needn't be a level. Weight in a distant band can pull a mark far out, and the centre too.", "The shares of the highest filled and the lowest empty state are means over any states that are degenerate with them. Those within 0.3 eV can differ, since a flatter band nearby can outweigh that state.", "The rest of the states lies in shells that aren't named, such as most elements' outer s, or in no orbital, as between the atoms. Most metals' empty p shells aren't projected on, so their neighbours' counts and shares take in part of that weight.", "The empty d shell of Ba is projected on for the shares, and not for the counts.", "The d shell of Ba is wide enough to take in part of the neighbours' states, so its weight in the filled states can be too high.", "These states are calculated without spin–orbit coupling, which would split Ba 5p and Hf 5d.", "The remaining notes are on the crystal's structure and ground state.", "The gap in r²SCAN is typically 20 to 30% too narrow, by our tests.", "With spin–orbit coupling a gap in r²SCAN is usually too narrow, so it needn't be nearer the real one than the gap without."], "caution": "The crystal's structure or ground state is in some doubt; see the notes after the results.", "structure": {"cell": {"a": 7.059, "b": 9.96, "c": 7.012}, "sites": [["Ba", "4c", 0.0412, 0.25, 0.4917], ["Hf", "4a", 0, 0, 0], ["S", "4c", 0.4961, 0.25, 0.5591], ["S", "8d", 0.2144, 0.5308, 0.7147]], "relaxed_in": "r²SCAN", "starting_structure": "a calculated one from the Materials Project"}, "values": {"filled_shells": {"Ba 5p": {"electrons_per_atom": 6.0, "centre_eV": -11.91, "lower_mark_eV": -12.7, "upper_mark_eV": -11.1}, "Hf 5d": {"electrons_per_atom": 2.7, "centre_eV": null, "lower_mark_eV": null, "upper_mark_eV": -1.4}, "S 3p": {"electrons_per_atom": 4.9, "centre_eV": -1.93, "lower_mark_eV": -3.7, "upper_mark_eV": -0.4}}, "shares_within_0.3_eV_of_the_valence_band_top_percent": {"S 3p": 92, "Ba 5d": 4, "Hf 5d": 1, "the rest": 3}, "shares_within_0.3_eV_of_the_conduction_band_bottom_percent": {"Hf 5d": 85, "S 3p": 5, "Ba 5d": 5, "the rest": 4}, "shares_of_the_highest_filled_state_percent": {"S 3p": 98, "the rest": 2}, "shares_of_the_lowest_empty_state_percent": {"Hf 5d": 87, "Ba 5d": 9, "the rest": 4}}, "ground_state": {"method": "r²SCAN", "program": "our DFT code", "energy_above_hull_meV_per_atom": 0, "magnetic_order": "none"}, "notes_on_the_results": {"notes": ["Part of Hf 5d lies far down, among the s bands, which pull its lower mark down to −11.5 eV, and can pull its centre too, which comes out at −3.64 eV, so neither is given as a value.", "The highest energy at which Ba 5p holds most of the states is −11.79 eV, with no empty range between that and the next filled states.", "The remaining notes are on the crystal's structure and ground state.", "Learned potentials relaxed some other structures of this formula and put them higher, and DFT didn't calculate them, so one may still be lower."]}, "run_times": {"this_property": ["Our DFT code, r²SCAN single point with density of states, 2 runs (20 atoms, 48 k-points, 384-point k-mesh for the density of states): 41 s each on 16 vCPUs (AMD EPYC).", "Of these, the runs added for the analysis of the shells (methods run: r²SCAN) used 11 vCPU-minutes.", "Of these, the runs added for the analysis of the band edges (methods run: r²SCAN) used 11 vCPU-minutes.", "A calculation may also rest on runs that weren't added for it."]}}